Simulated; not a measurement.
{"material": "amorphous Ge₂₆Si₅Se₆₉", "family": "selector and phase-change alloys", "design": {"base": "Se", "second": "Ge", "second_percent": 26, "third": "Si", "third_percent": 5, "fourth": null, "fourth_percent": 0}, "nominal_atomic_percent": {"Ge": 26.0, "Se": 69.0, "Si": 5.0}, "method": "A learned potential (a NEP) cooled 6 melts of about 100 atoms (starting temperature 1200 K) at 0.7 K/ps, under 0.3 GPa, and another, PET-MAD, annealed them. r²SCAN+rVV10 then relaxed each glass's atoms and volume at 0 K. The melts were cooled under a load, which was chosen to bring six trial glasses near their measured densities. So fast a quench leaves more disorder than a real glass has, and the composition may really crystallise or unmix. VASP then calculated the cells in r²SCAN+rVV10 at one k-point, without spin. A cell counts as relaxed if no force is over 0.15 eV/Å. A learned potential proposes how the ions follow a strain or a field, and directions in which it slides are pinned. That can leave one cell's modulus a fifth too high. The moduli are Voigt's averages, an upper bound. Neighbours are counted within 0.4 Å of the sum of their covalent radii but not across four-membered rings, and their means are over the atoms. The mean bond length averages each kind of bond's median. The formation energy is from the elements' crystals and molecules, whose runs had their own cutoff and k-meshes, with no correction. The electrons' responses are plain r²SCAN's. The spectrum is of independent electrons on a finer mesh, with the empty bands raised by HSE06's shift. Tauc's line is fitted where α is 100,000 to 400,000 per cm. The index is at 1550 nm, from that spectrum alone. The index leaves out the defects' absorption, below the Tauc gap or under 0.25 eV in r²SCAN. A nearly gapless cell's index can be a fifth from the others'.", "check_against_measurements": {"summary": "Against measurements on chalcogenide films and glasses, this method's mean error, and its root-mean-square error in a change, were: density 3% low and 4% (32 cases, and 1 with no value); Young's modulus 14% low and 20% (32 cases); index 7% high and 11% (18 cases); dielectric constant κ 4% high and 24% (8 cases, and 2 with no value); Tauc gap 22% low and 29% (27 cases). Over amorphous materials of all sorts, they were 1% high and 2% for 50 bond lengths, and 1% high and 13% for 53 coordination numbers. Between like materials the Tauc gap did no better than predicting no change. There were too few cases to judge dielectric constant κ. No formation energy or thermal conductivity was compared.", "properties": {"density": {"bar": "met", "least_change_taken_as_resolved": "10%"}, "Young's modulus": {"bar": "missed, with an error in a change of 20%, against a bar of 13% and 44% for predicting no change", "least_change_taken_as_resolved": "22%"}, "refractive index": {"bar": "missed, with an error in a change of 11%, against a bar of 3.5% and 22% for predicting no change", "least_change_taken_as_resolved": "13%"}, "mean bond length": {"bar": "missed, with an error in a change of 2.7% among films, against a bar of 2% and 22% for predicting no change", "least_change_taken_as_resolved": "4%"}, "mean coordination number": {"bar": "missed, with an error in a change of 13% (15% among films), against a bar of 10% and 69% for predicting no change", "least_change_taken_as_resolved": "17%"}}, "failed": {"Tauc gap, between like materials": "an error in a change of 29%, against a bar of 9% and 24% for predicting no change"}}, "remarks": ["Tauc's line is fitted to the cells' mean r²SCAN spectrum of independent electrons, raised by that much, where α is 100,000 to 400,000 cm⁻¹."], "density_g_per_cm3": {"mean": 4.004, "standard_error": 0.022, "cells": 6}, "youngs_modulus_gpa": {"mean": 14.547, "standard_error": 0.85, "cells": 6}, "refractive_index": {"mean": 2.392, "standard_error": 0.014, "cells": 4}, "static_dielectric_constant": {"mean": 7.966, "standard_error": 0.33, "cells": 4}, "tauc_gap_ev": {"mean": 1.587, "standard_error": 0.039, "cells": 4}, "mean_coordination": {"mean": 2.623, "standard_error": 0.003, "cells": 6}, "mean_bond_length_angstrom": {"mean": 2.365, "standard_error": 0.002, "cells": 6}, "formation_energy_ev_per_atom": {"mean": -0.213, "standard_error": 0.002, "cells": 6}, "reuss_lower_bound_on_youngs_modulus_gpa": 10.799, "neighbours": {"Ge": {"Ge": {"number": 0.038, "median_distance_angstrom": 2.476}, "Se": {"number": 3.897, "median_distance_angstrom": 2.38}}, "Se": {"Ge": {"number": 1.469, "median_distance_angstrom": 2.38}, "Se": {"number": 0.271, "median_distance_angstrom": 2.36}, "Si": {"number": 0.29, "median_distance_angstrom": 2.291}}, "Si": {"Se": {"number": 4.0, "median_distance_angstrom": 2.291}}}, "spectrum": {"note": "Near and below the gap it includes the defect states that so fast a quench leaves.", "photon_energy_ev": [0.6, 1.1, 1.6, 2.1, 2.6, 3.1, 3.6, 4.1, 4.6], "epsilon_2": [0.0, 0.039, 0.224, 0.785, 1.791, 3.354, 4.592, 4.573, 5.073]}, "notes_on_the_results": {"remarks": ["HSE06's highest filled and lowest empty levels at Γ, which may be a defect's, lie 1.20, 1.43, 0.96, 1.89 eV apart in the cells. It puts the six levels on each side of the gap 0.59 eV further apart, on average, than r²SCAN does.", "The cells' own indices are 2.395, 2.352, 2.398, 2.422, and those cells' mean density is 3.976 g/cm³."]}, "run_times": ["melt and quench on a learned NEP in LAMMPS, and an anneal on PET-MAD-S 1.6, 6 runs (100 atoms): 707 to 730 s each on 4 vCPUs (Intel Xeon).", "r²SCAN+rVV10 relaxation in VASP, 6 runs (100 atoms): 490 to 1,233 s each on 16 vCPUs (AMD EPYC, Intel Xeon).", "r²SCAN response to a field in VASP, 4 runs (100 atoms): 1,312 to 2,384 s each on 16 vCPUs (AMD EPYC, Intel Xeon).", "r²SCAN+rVV10 force constants in VASP, 4 runs (100 atoms): 502 to 695 s each on 16 vCPUs (AMD EPYC, Intel Xeon).", "r²SCAN+rVV10 elastic constants in VASP, 6 runs (100 atoms): 730 to 1,146 s each on 16 vCPUs (AMD EPYC, Intel Xeon).", "HSE06 levels in VASP, 4 runs (100 atoms): 155 to 227 s each on 16 vCPUs (AMD EPYC, Intel Xeon).", "r²SCAN optical spectrum in VASP, 4 runs (100 atoms): 433 to 689 s each on 16 vCPUs (AMD EPYC, Intel Xeon)."]}